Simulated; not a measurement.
{"formula": "Cs2TiF6", "space_group": "P-3m1", "property": "lattice thermal conductivity", "of": {"temperature_K": 600}, "method": {"name": "the phonons' Boltzmann equation with three-phonon, four-phonon and isotope scattering, and wave-like tunnelling between branches, on forces from r²SCAN", "program": "The DFT code, phono3py 4.13 and FourPhonon 1.3, with our own scripts for the force constants", "known_error": "In our tests near 300 K, some in PBEsol, crystals that were too anharmonic for this method or had imaginary modes came out at 0.3 to 4 times the measured value."}, "notes": ["Wavevectors q are in the reciprocal axes of the conventional cell.", "The remaining notes are on the crystal's structure and ground state.", "The gap of a halide in r²SCAN is typically 25 to 35% too narrow, by our tests."], "caution": "Some of these results are doubtful; see the notes after them.", "values": {"conductivity_W_per_m_K": null}, "structure": {"cell": {"a": 6.206, "c": 4.979}, "sites": [["Cs", "2d", "1/3", "2/3", 0.3003], ["Ti", "1a", 0, 0, 0], ["F", "6i", 0.1447, 0.8553, 0.7885]], "relaxed_in": "r²SCAN", "starting_structure": "a measured one from the Crystallography Open Database"}, "ground_state": {"method": "r²SCAN", "program": "dft", "energy_above_hull_meV_per_atom": 0, "magnetic_order": "none"}, "notes_on_the_results": {"notes": ["The conductivity isn't settled, since in displacements as large as thermal motion's at 600 K the cubic forces are 31.0% of the harmonic ones, and we trust force constants of the lattice at rest only up to 30%. The fitted force constants give no imaginary phonon.", "Its phonons' widths are on average 24.1% of their frequencies, counting none as over 100%, where we trust this perturbation theory only up to 8%. Without four-phonon scattering, whose calculated rates are unsure once they are so high, the mean width would be 6.4%. The solution itself came to 0.60 W/(m K), as a mean over directions. That and the figures below may be far off, and count as no values. In our tests, crystals that were too anharmonic mostly came out at 0.4 to 0.9 times their measured conductivities, but CuI at 4 times. The force constants were fitted to the forces in 100 randomly displaced supercells, with Born charges found by perturbation theory with r²SCAN.", "By direction, the solution came to 0.64 W/(m K) in the plane of a and b, and 0.52 along c.", "The heat capacity is 2.16 MJ/(m³ K). In displacements as large as classical thermal motion's, the cubic forces are 31% of the harmonic ones. The strongest bonds set that figure, which says little of a loosely held atom. Over all the modes, most of which carry little heat, the phonons' widths are on average 24.1% of their frequencies, and would be 6.4% without four-phonon scattering. Four-phonon collisions make 34% of the scattering of those that carry the heat.", "Half of the heat is carried by phonons below 40 cm⁻¹, and nine tenths below 301, in a spectrum that reaches 647 and whose widest gap runs from 306 to 451. Half is carried by free paths of over 2.3 nm, in modes that hold 1.6% of the heat capacity. Half is carried by phonons that are faster than 1.8 km/s, and half by those that live longer than 1.3 ps. These medians follow whichever modes still carry the heat, so more scattering can raise them.", "By frequency, in steps of 100 cm⁻¹ from zero, the shares of the heat are 84, 3, 3, 0, 0 and 5%, with 4% above 600. By branch, counted from the lowest at each wavevector, the first 6 carry 19, 26, 25, 5, 4 and 4%, and the other 21 together 18%.", "These are the 8 modes with the largest shares of the heat on this mesh of 1,053 wavevectors, each with its number of equivalent wavevectors, its frequency, speed and lifetime, and their joint share: branch 3 at q = (1/9, 0, 0), ×6, 23 cm⁻¹, 3.4 km/s, 3.6 ps, 4.0%; branch 2 at q = (1/9, 0, 0), ×6, 12 cm⁻¹, 1.8 km/s, 12 ps, 3.7%; branch 3 at q = (0, 0, 1/13), ×2, 14 cm⁻¹, 2.7 km/s, 15 ps, 2.7%; branch 3 at q = (0, 1/9, 1/13), ×6, 29 cm⁻¹, 3.3 km/s, 3.0 ps, 2.5%; branch 3 at q = (1/9, 0, 1/13), ×6, 25 cm⁻¹, 2.9 km/s, 3.4 ps, 2.3%; branch 3 at q = (1/9, 1/9, 1/13), ×12, 41 cm⁻¹, 3.0 km/s, 1.9 ps, 2.2%; branch 1 at q = (1/9, 0, 1/13), ×6, 15 cm⁻¹, 1.8 km/s, 7.2 ps, 1.8%; branch 2 at q = (0, 1/9, 1/13), ×6, 13 cm⁻¹, 1.5 km/s, 9.1 ps, 1.7%. The modes nearest Γ also stand for the longer waves that the mesh misses, so their shares, and those of the lowest frequencies, depend on the mesh. The four-phonon rates are sampled at random, so the lifetime and share of a mode that is scattered mostly that way can be far off.", "It would be 46% higher without four-phonon scattering, the same with one isotope of each element, and the same by relaxation times. Tunnelling between modes gives 53% of it, or 0.32 W/(m K), which is left out of the shares of the heat above. Our own correction for the longest sound waves, which phono3py's mesh samples poorly, gives 5% of the conductivity. In grains of 100 nm, whose walls scatter every phonon, it is 0.59 W/(m K), or 98% as much. That includes 0.32 W/(m K) of tunnelling, which was calculated again with the walls' scattering added to the modes' widths. Of the heat in those grains, tunnelling aside, half is carried below 41 cm⁻¹ and nine tenths below 469, and the lowest three branches carry 68%. With tunnelling, the conductivity within such a grain is 0.63 W/(m K) along a, 0.63 along b and 0.50 along c. Tunnelling isn't calculated again for the mean values without four-phonon scattering and with one isotope of each element, but is held at 0.32 W/(m K).", "By the fitted force constants, the lowest optical mode at Γ is 57 cm⁻¹, moving the atoms mostly along c, with 100% of its kinetic energy on Cs; and the lowest mode of the waves that double the cell, at L, is 45 cm⁻¹, moving the atoms mostly perpendicular to c, with 74% of its kinetic energy on Cs and 18% on F. A mode can be low because its atoms are heavy, so these shares needn't show which atom is held most loosely.", "At 600 K its phonons are strongly damped. Heat then also shifts their frequencies, which is left out, and can change the value by a third or more.", "A separate calculation of its harmonic spectrum, by frozen waves, found no imaginary mode at its own wavevectors.", "The remaining notes are on the crystal's structure and ground state.", "Learned potentials relaxed some other structures of this formula and put them higher, and DFT didn't calculate them, so one may still be lower."]}, "run_times": {"this_property": ["Drawing of randomly displaced supercells: 1 s on 4 vCPUs (AMD EPYC).", "r²SCAN single point, 102 runs: from 6 s (27 atoms, 4 k-points) to 22 s (45 atoms, 6 k-points) on 4 vCPUs (AMD EPYC), summing to 21 min.", "r²SCAN single point, 2 runs (45 atoms, 9 k-points): 8 s each on 16 vCPUs (AMD EPYC).", "r²SCAN DFPT permittivity and Born charges with their ground state (9 atoms, 80 k-points, further k-points of its own for the field's response): 9 s on 16 vCPUs (AMD EPYC).", "phono3py and FourPhonon, phonon Boltzmann transport with three-phonon scattering and randomly sampled four-phonon processes, after a fit of force constants to given forces (9 atoms, 1,053 three-phonon q-points): 3.8 min on 16 vCPUs (AMD EPYC).", "Together these used 2.5 vCPU-hours."]}}